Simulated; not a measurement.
{"formula": "Ca2Ir12P7", "space_group": "P-3", "property": "Mössbauer parameters", "of": {"nucleus": "193Ir"}, "method": {"name": "r²SCAN", "program": "dft", "known_error": "These runs use's own PAW data, which differ from the ground state's."}, "notes": ["Spin–orbit coupling is left out, which can move the gradients at and beside Ir. In our tests it moved some heavy elements' by next to nothing, and Bi's in Bi₂Se₃ by over half.", "Where the asymmetry is near 1, the signs and Vzz's axis say little."], "caution": "The crystal's structure or ground state is in some doubt; see the notes after the results.", "values": {"sites": {"Ir1": {"isomer_shift_mm_per_s": -0.64, "quadrupole_splitting_mm_per_s": -1.52, "Vzz_1e21_V_per_m2": -9.75, "asymmetry": 0.28, "Vzz_axis": "at right angles to c"}, "Ir2": {"isomer_shift_mm_per_s": -1.13, "quadrupole_splitting_mm_per_s": 0.93, "Vzz_1e21_V_per_m2": 5.36, "asymmetry": 0.87, "Vzz_axis": "at 76° to its shortest bond (to P)"}}, "mean_isomer_shift_mm_per_s": -0.88}, "structure": {"cell": {"a": 9.517, "c": 3.93}, "sites": [["Ca", "2d", "1/3", "2/3", 0.2476], ["Ir", "6g", 0.066, 0.4494, 0.7515], ["Ir", "6g", 0.1033, 0.2604, 0.257], ["P", "1a", 0, 0, 0], ["P", "6g", 0.125, 0.7143, 0.743]], "relaxed_in": "r²SCAN", "starting_structure": "a calculated one from the Materials Project"}, "ground_state": {"method": "r²SCAN", "program": "dft", "energy_above_hull_meV_per_atom": 25, "magnetic_order": "none"}, "notes_on_the_results": {"notes": ["The parameters are for atoms at rest. Velocities are for the γ ray of 73 keV. The splitting has the sign of eQVzz, for the ground level's tabulated quadrupole moment Q of +751 mb (Stone, IAEA, INDC(NDS)-0833, 2021). A site's number counts its element's sites in the structure's order.", "By Löwdin's projections in the DFT code, Ir1's d orbitals hold 8.10 electrons, and dxy + dx²−y² − (dxz + dyz)/2 − dz² is +0.11, with z along the axis of Vzz; Ir2's d orbitals hold 8.08 electrons, and dxy + dx²−y² − (dxz + dyz)/2 − dz² is −0.06, with z along the axis of Vzz. These counts move charge from anions to cations, so they compare only between sites with like neighbours, and to about 0.03 electron. A positive imbalance makes Vzz more positive, but uneven p orbitals, which aren't counted, often outweigh it.", "The isomer shift is against Ir metal, from the density at the nucleus by a straight line that is fitted to the measured shifts of 7 sites. So few sites make the known error itself unsure, and five of them are complex ions, which we calculated in salts of our own choice.", "The remaining notes are on the crystal's structure and ground state.", "Learned potentials relaxed some other structures of this formula and put them higher, and DFT didn't calculate them, so one may still be lower."]}, "run_times": {"this_property": ["r²SCAN single point with electric field gradients (21 atoms, 784 k-points): 68 s on 16 vCPUs (Intel Xeon).", "r²SCAN single point with electric field gradients on a coarser k-mesh as a check (21 atoms, 375 k-points): 56 s on 4 vCPUs (Intel Xeon).", "r²SCAN single point (21 atoms, 375 k-points): 25 s on 16 vCPUs (AMD EPYC).", "Together these used 29 vCPU-minutes."]}}